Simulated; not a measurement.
{"formula": "C3H6N4O", "space_group": "P2_1/c", "property": "electric field gradients and quadrupole couplings", "method": {"name": "r²SCAN+rVV10", "program": "dft", "known_error": "In our tests on 74 crystals, 83 quadrupole couplings of various elements lay typically 10% from the measured ones, and within 25% four times in five, though small ones can be far off."}, "notes": ["The gradients are for atoms at rest. Vzz is the tensor's principal value of largest size. A coupling is the size of eQVzz/h, for the isotope's tabulated quadrupole moment Q (Stone, IAEA, INDC(NDS)-0833, 2021). A site's number counts its element's sites in the structure's order.", "Our tests had no ²H, and no ¹⁴N in a molecule. Where water or a CH₃, NH₃ or NH₄ group turns, a measured coupling is an average, and can be far smaller.", "The remaining notes are on the crystal's structure and ground state.", "In a crystal of molecules, the gap in r²SCAN+rVV10 was typically 35 to 45% narrower than by G₀W₀ in our tests."], "caution": "Some of these results are doubtful; see the notes after them.", "structure": {"cell": {"a": 7.579, "b": 8.639, "c": 8.764, "beta": 121.33}, "sites": [["C", "4e", 0.0098, 0.0434, 0.2447], ["C", "4e", 0.2023, 0.5557, 0.8339], ["C", "4e", 0.3114, 0.0895, 0.8], ["H", "4e", 0.0101, 0.1207, 0.1466], ["H", "4e", 0.0029, 0.6107, 0.156], ["H", "4e", 0.1989, 0.6382, 0.737], ["H", "4e", 0.3309, 0.7034, 0.031], ["H", "4e", 0.3054, 0.0447, 0.6823], ["H", "4e", 0.3357, 0.0205, 0.3761], ["O", "4e", 0.2115, 0.6324, 0.9808], ["N", "4e", 0.1754, 0.0521, 0.8472], ["N", "4e", 0.23, 0.1235, 1.0018], ["N", "4e", 0.3955, 0.2012, 0.0464], ["N", "4e", 0.4504, 0.1824, 0.9234]], "relaxed_in": "r²SCAN+rVV10", "starting_structure": "a measured one from the Crystallography Open Database"}, "values": {"sites": {"C1": {"Vzz_1e21_V_per_m2": 4.15, "asymmetry": 0.25}, "C2": {"Vzz_1e21_V_per_m2": 3.28, "asymmetry": 0.36}, "C3": {"Vzz_1e21_V_per_m2": -2.86, "asymmetry": 0.44}, "H1": {"Vzz_1e21_V_per_m2": 2.64, "asymmetry": 0.1, "isotope": "2H", "quadrupole_coupling_size_MHz": 0.183, "highest_NQR_line_MHz": 0.141}, "H2": {"Vzz_1e21_V_per_m2": 2.64, "asymmetry": 0.08, "isotope": "2H", "quadrupole_coupling_size_MHz": 0.183, "highest_NQR_line_MHz": 0.141}, "H3": {"Vzz_1e21_V_per_m2": 2.61, "asymmetry": 0.06, "isotope": "2H", "quadrupole_coupling_size_MHz": 0.18, "highest_NQR_line_MHz": 0.138}, "H4": {"Vzz_1e21_V_per_m2": 3.06, "asymmetry": 0.17, "isotope": "2H", "quadrupole_coupling_size_MHz": 0.212, "highest_NQR_line_MHz": 0.168}, "H5": {"Vzz_1e21_V_per_m2": 2.69, "asymmetry": 0.06, "isotope": "2H", "quadrupole_coupling_size_MHz": 0.186, "highest_NQR_line_MHz": 0.142}, "H6": {"Vzz_1e21_V_per_m2": 2.63, "asymmetry": 0.06, "isotope": "2H", "quadrupole_coupling_size_MHz": 0.182, "highest_NQR_line_MHz": 0.139}, "O": {"Vzz_1e21_V_per_m2": -16.0, "asymmetry": 0.99, "isotope": "17O", "quadrupole_coupling_size_MHz": 9.88, "highest_NQR_line_MHz": 2.62}, "N1": {"Vzz_1e21_V_per_m2": -4.72, "asymmetry": 0.82, "Vzz_axis": "at 90° to its shortest bond (to C)", "isotope": "14N", "quadrupole_coupling_size_MHz": 2.33, "highest_NQR_line_MHz": 2.23}, "N2": {"Vzz_1e21_V_per_m2": -8.84, "asymmetry": 0.68, "Vzz_axis": "at 45° to its shortest bond (to N)", "isotope": "14N", "quadrupole_coupling_size_MHz": 4.37, "highest_NQR_line_MHz": 4.02}, "N3": {"Vzz_1e21_V_per_m2": -9.57, "asymmetry": 0.38, "Vzz_axis": "at 54° to its shortest bond (to N)", "isotope": "14N", "quadrupole_coupling_size_MHz": 4.73, "highest_NQR_line_MHz": 4.0}, "N4": {"Vzz_1e21_V_per_m2": -8.21, "asymmetry": 0.49, "Vzz_axis": "at 41° to its shortest bond (to C)", "isotope": "14N", "quadrupole_coupling_size_MHz": 4.06, "highest_NQR_line_MHz": 3.54}}}, "ground_state": {"method": "r²SCAN+rVV10", "program": "dft", "energy_above_hull_meV_per_atom": 299, "magnetic_order": "none"}, "notes_on_the_results": {"notes": ["By Löwdin's projections, N2's p orbital along the axis of Vzz holds 1.47 electrons, and the two across it 1.06 each on average; N3's p orbital along the axis of Vzz holds 1.49 electrons, and the two across it 1.05 each on average; N4's p orbital along the axis of Vzz holds 1.51 electrons, and the two across it 1.13 each on average. These counts move charge from anions to cations, so they compare only between sites with like neighbours, and to about 0.03 electron. In our tests such counts followed large changes of a gradient, but not always those of about 10%.", "Where the asymmetry is near 1, Vzz's sign and axis say little.", "The remaining notes are on the crystal's structure and ground state.", "Its volume ends 8% smaller and its cell's b ends 6% shorter than in the measured structure from which it began. The calculation leaves out thermal and zero-point expansion."]}, "run_times": {"this_property": ["r²SCAN+rVV10 single point with electric field gradients (56 atoms, 90 k-points): 9 s on 16 vCPUs (AMD EPYC).", "r²SCAN+rVV10 single point (56 atoms, 90 k-points): 30 s on 16 vCPUs (Intel Xeon).", "Together these used 10 vCPU-minutes."]}}